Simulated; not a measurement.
{"formula": "CaMg3Pd4", "space_group": "P4/mmm", "property": "orbital make-up of the electronic states", "method": {"name": "r²SCAN, with Löwdin's projections of the states", "program": "our DFT code", "known_error": "In our tests on 61 crystals, our DFT code and VASP agreed within 0.05 eV on a centre and 1 point on a share nine times in ten, but another choice of orbitals often changes a share by 10 to 60% of itself, and typically moves a centre by 0.1 eV, or by 0.3 for an early metal's d and 0.7 for a metal's p."}, "notes": ["Our DFT code projects the states on free atoms' orbitals, made orthogonal by Löwdin's method, and our own script averages over energy, so counts and shares are approximate.", "A shell's centre is the mean energy of the middle 80% of its filled states, over all its element's atoms, and its marks are the means around their 10% and 90% points. Its count includes its share of the bonds, so a formally empty shell has one too.", "Energies are from the Fermi level, and states are counted down to −12 eV. A shell may have gaps between its marks, so its centre is a mean and needn't be a level. Weight in a distant band can pull a mark far out, and the centre too.", "Densities of states are of both spins, and are converged to about 5%, except beside narrow peaks and in dips. Those at the Fermi level are averaged over about 0.1 eV, so beside a steep edge they take in its tail.", "The empty d shell of Ca is projected on for the shares, and not for the counts.", "The d shell of Ca is wide enough to take in part of the neighbours' states, so its weight at the Fermi level can be too high."], "caution": "Some of these results are doubtful; see the notes after them.", "values": {"filled_shells": {"Pd 4d": {"electrons_per_atom": 9.7, "centre_eV": -3.14, "lower_mark_eV": -4.2, "upper_mark_eV": -2.1}}, "states_at_the_fermi_level_per_eV_per_atom": 0.33, "mean_states_per_eV_per_atom_in_ranges_from_the_fermi_level": {"−1.5 to 0 eV": 0.26, "−0.3 to 0 eV": 0.29, "0 to 0.3 eV": 0.35, "0 to 1.5 eV": 0.36}, "shares_at_the_fermi_level_percent": {"Pd 4d": 24, "Ca 3d": 10, "the rest": 66}, "states_at_the_fermi_level_per_eV_per_atom_of_its_element": {"Ca 3d": 0.25, "Pd 4d": 0.16}}, "structure": {"cell": {"a": 4.546, "c": 6.621}, "sites": [["Ca", "1a", 0, 0, 0], ["Mg", "1b", 0, 0, 0.5], ["Mg", "1c", 0.5, 0.5, 0], ["Mg", "1d", 0.5, 0.5, 0.5], ["Pd", "4i", 0, 0.5, 0.269]], "relaxed_in": "r²SCAN", "starting_structure": "a calculated one from the Alexandria database"}, "ground_state": {"method": "r²SCAN", "program": "our DFT code", "energy_above_hull_meV_per_atom": 44, "magnetic_order": "none"}, "notes_on_the_results": {"notes": ["Within 1.5 eV of the Fermi level the density of states, per eV and atom and averaged over about 0.1 eV, is highest (0.40) at +0.55 eV. Within 1.5 eV of the Fermi level it is lowest (0.21) at −0.95 eV.", "The rest of the states lies in shells that aren't named, such as most elements' outer s, or in no orbital, as between the atoms. At the Fermi level it is so large that the named shells are a poor description. Most metals' empty p shells aren't projected on, so their neighbours' counts and shares take in part of that weight."]}, "run_times": {"this_property": ["Our DFT code, r²SCAN single point with density of states, 2 runs (8 atoms, 384 k-points, 2,250-point k-mesh for the density of states): 11 to 12 s each on 16 vCPUs (AMD EPYC).", "Of these, the runs added for the analysis of the shells (methods run: r²SCAN) used 3.2 vCPU-minutes.", "Of these, the runs added for the analysis of the Fermi level (methods run: r²SCAN) used 2.9 vCPU-minutes.", "A calculation may also rest on runs that weren't added for it."]}}